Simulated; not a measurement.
{"formula": "CH10AlFN2O6P2", "space_group": "Cmcm", "property": "point defect", "of": {"defect": "S on N's site"}, "method": {"name": "r²SCAN+rVV10 supercell at one k-point, searched from several starting structures in PBEsol, relaxed in VASP, given its energies by single points in our DFT code, corrected for its size, and set against HSE06's band edges", "program": "VASP 6.6.1 for the supercells' structures, with our DFT code for their energies, our DFT code for the band edges and the permittivity, and pydefect 0.10.1 for the correction", "known_error": "Twenty donors' levels were 0.15 eV from measured ones on average, but the seven deeper than 0.1 eV were 0.4 off and the worst 1.4; formation energies were 0.5 eV off for Schottky and Frenkel pairs, nearly all in halides, and a like calculation of neutral oxygen vacancies was 0.8 eV off. All those tests but the oxygen vacancies' had VASP's energies for the supercells, and not our DFT code's. The cells weren't relaxed again in our DFT code, which would usually change the energies only slightly."}, "notes": ["Charges from +1 to −1 were calculated, in a supercell of 92 atoms whose images lie 9.1 Å apart. There, at one mean-value k-point, away from Γ, VASP relaxed eleven defect structures with PBEsol, and then, with r²SCAN+rVV10, the best at each charge that the defect held. A relaxation stops, often at its first step in the second functional, once it is predicted to gain under 4 meV more in the first or 8 meV in the second, and that gain is counted. One that runs out of steps may have up to 50 meV left. The size correction (after Kumagai and Oba) uses a static permittivity of 4.6 to 5.6 by axis.", "The remaining notes are on the crystal's structure and ground state.", "The gap in r²SCAN+rVV10 is typically 20 to 30% too narrow, by our tests."], "caution": "Some of these results are doubtful; see the notes after them.", "structure": {"cell": {"a": 16.613, "b": 7.374, "c": 7}, "sites": [["N", "8g", 0.1782, 0.238, 0.25], ["H", "8f", 0, 0.5167, 0.6261], ["H", "8g", 0.1764, 0.3792, 0.25], ["H", "8g", 0.2373, 0.1919, 0.25], ["H", "16h", 0.1477, 0.1944, 0.1301], ["Al", "4a", 0, 0, 0], ["C", "4c", 0, 0.5726, 0.25], ["P", "8g", 0.0885, 0.7166, 0.25], ["O", "8g", 0.1652, 0.6086, 0.25], ["O", "16h", 0.0807, 0.1639, 0.5701], ["F", "4c", 0, 0.0935, 0.25]], "relaxed_in": "r²SCAN+rVV10", "starting_structure": "a measured one from the Crystallography Open Database"}, "values": {"host_band_gap_eV": 7.34, "stable_charges": [1, -1], "transition_levels": [{"charges": "+1/-1", "above_valence_band_eV": 4.0, "below_conduction_band_eV": 3.33}], "formation_energy_with_fermi_level_at_valence_band_top_eV": {"+1": -1.46, "-1": 6.54}, "formation_energy_with_fermi_level_in_mid_gap_eV": 2.21, "growth_for_these_energies": {"chemical_potentials_from_elements_at_0_K_eV": {"S": -0.4, "N": -1.03}, "in_equilibrium_with": ["elemental C", "N₂ gas at 1000 K and 1 bar", "solid NH₄AlF₄ from the Materials Project", "solid AlF₃ from the Materials Project", "solid AlPO₄ from the Materials Project", "solid AlP₃O₉ from the Materials Project", "solid (NH₄)₂P₂S₆ from our own calculations"]}}, "ground_state": {"method": "r²SCAN+rVV10", "program": "our DFT code", "energy_above_hull_meV_per_atom": 0, "magnetic_order": "none"}, "notes_on_the_results": {"notes": ["Aligned by the mean electrostatic potential, HSE06's valence-band top lies 0.71 eV below r²SCAN+rVV10's, and its conduction-band bottom 0.45 eV above r²SCAN+rVV10's, whose gap is 6.17 eV with the supercell's settings. Unless it is said below, a deep level stays put while those edges move, so its depth changes by that edge's shift.", "The formation energies and levels are from single points in our DFT code with r²SCAN+rVV10, at the same k-point, on the structures that VASP relaxed: the perfect cell's and the defect's at charges of +1, 0 and −1. The elements' energies are our DFT code's too, as the chemical potentials are. The structures, the spins and the orbitals that decide which states count are VASP's. So are r²SCAN's own gap and band edges above.", "The level (+1/−1) takes more than one electron at once (negative U), and there the charge 0 lies 1.22 eV higher.", "At a charge of +1, it has 2 H at 1.37 to 1.65 Å, where N had 4 H at 1.04 Å (of which 2 H are now 1.74 to 1.87 Å away), and lies 0.3 Å off the site, and one H atom has moved 1.0 Å away from the defect's site. At a charge of −1, it has 2 H at 1.35 Å, where N had 4 H at 1.04 Å (of which 2 H are now 2.54 to 3.17 Å away), and lies 0.9 Å off the site, and one H atom has moved 2.7 Å away from the defect's site.", "By these energies the crystal can't form from F₂, H₂, N₂ and O₂ at 1000 K and 1 bar (−1.09 eV for F, −0.71 eV for H, −1.03 eV for N and −1.10 eV for O), so the growth that needs the least of those gases is taken, whether or not it is the best.", "With the Fermi level at the valence-band top, the formation energy is 3.76 eV at a charge of 0. By these runs that charge is never stable.", "With the Fermi level less than 1.46 eV above the valence-band top, or less than 0.80 eV below the conduction-band bottom, its energy is below zero, so it would form until it had pushed the Fermi level back. The supercell's shape and volume were held, and the strain around this S reaches its images, so the formation energies may be too high or too low.", "Only the nearest neighbours are listed, so longer bonds may be left out. HSE06 often makes so wide a gap too narrow, by a few tenths of an eV or, in the widest, by over 2 eV, so levels may lie further from one edge or both than is given, and one just inside the true gap may be missed. The edges' error also passes into the formation energies of charged states, and of those with a shallow or localised carrier."]}, "run_times": {"this_property": ["Our DFT code, r²SCAN single point (46 atoms, 24 k-points): 11 s on 4 vCPUs (AMD EPYC).", "Our DFT code, r²SCAN single point (46 atoms, 90 k-points): 11 s on 16 vCPUs (AMD EPYC).", "Our DFT code, r²SCAN single point with band energies, 2 runs (46 atoms, 24 k-points): 8 s (bands at 18 k-points) and 11 s (bands at 33 k-points) on 16 vCPUs (AMD EPYC).", "Our DFT code, HSE06 single point with band energies (46 atoms, 3×3×3 k-mesh, bands at 2 k-points): 2.1 min on 16 vCPUs (AMD EPYC).", "Our DFT code, r²SCAN single point with band energies (46 atoms, 48 k-points, bands at 4 k-points): 8 s on 16 vCPUs (AMD EPYC).", "Our DFT code, r²SCAN DFPT Γ-point phonons, permittivity and Born charges with their ground state (46 atoms, 24 k-points, further k-points of its own for the field's response): 65 s on 16 vCPUs (AMD EPYC).", "pydefect, finite-size charge corrections, 14 runs: 2 to 4 s each on 4 vCPUs, summing to 37 s.", "Our DFT code, r²SCAN+rVV10 single point, 4 runs (92 atoms, 1 k-point): from 25 s (charged cell) to 62 s (spin-polarised) on 4 vCPUs (Intel Xeon), summing to 2.5 min.", "Our DFT code, r²SCAN+rVV10 single point with band energies (46 atoms, 48 k-points, bands at 4 k-points): 46 s on 4 vCPUs (Intel Xeon).", "Its runs, timed or not, include those on the perfect crystal, and any on an element, but not those behind its hull of competing phases."]}}